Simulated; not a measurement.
{"formula": "CaMnTeO6", "space_group": "P312", "property": "dielectric response", "method": {"name": "r²SCAN+U (U = 1.7 eV on Mn) finite displacements for the vibrations and the Born charges, by forces and Berry phases, and HSE06 perturbation theory for the electronic permittivity, at 0 K, in its magnetic order and averaged over that order's domains", "program": "dft", "known_error": "In our tests of this method on magnetic insulators in which HSE06 gave a value, most of them with a U, the electronic permittivity was typically 5% from the measured one (12 crystals, whose mean errors reached 10%), and the static one typically 7% (15, many measured at room temperature, whose mean errors reached 21%)."}, "notes": ["Perturbation theory here doesn't take r²SCAN with spin, so the electronic permittivity is HSE06's, on the same structure.", "The indices and the reflectance, at normal incidence, hold well below the gap and above the vibrations, and the polarisability is by Clausius and Mossotti's relation. A single permittivity is a mean over directions, and the single index and the reflectance follow from the mean electronic permittivity. The principal indices are listed lowest first, and the birefringence is their spread.", "Tensors have x along a and y in the plane of a and b, and a Born tensor is that of the atom at its site's listed position, with a row for each direction of the field.", "The listed frequencies are harmonic, at Γ and transverse, with each degenerate set given once. Stability away from Γ wasn't calculated.", "The static permittivity is for a cell that keeps its shape, so it leaves out any part from a piezoelectric strain.", "The values leave out spin–orbit coupling.", "The remaining notes are on the crystal's structure and ground state.", "In our tests on oxides, the gap in r²SCAN with a U missed measured ones by 0.5 eV on average, and was about as often too wide as too narrow.", "r²SCAN+U can choose the wrong magnetic order, or give one to a crystal that really has none."], "structure": {"cell": {"a": 5.051, "c": 5.057}, "sites": [["Ca", "1a", 0, 0, 0], ["Mn", "1d", "1/3", "2/3", 0.5], ["Te", "1f", "2/3", "1/3", 0.5], ["O", "6l", 0.0031, 0.3732, 0.7099]], "relaxed_in": "r²SCAN+U (U = 1.7 eV on Mn)", "starting_structure": "a calculated one, made by putting other elements into a structure from the Materials Project or the Crystallography Open Database and relaxing it with the learned potential PET-OMat"}, "values": {"static_permittivity": 10.4, "electronic_permittivity": 3.98, "ionic_permittivity": 6.38, "refractive_index": 2.0, "principal_refractive_indices": [1.745, 2.11, 2.11], "birefringence": 0.365, "reflectance_below_the_gap": 0.11, "electronic_polarisability_Å3_per_formula_unit": 13.3, "static_permittivity_tensor": [[12.0, 0, 0], [0, 12.0, 0], [0, 0, 7.09]], "electronic_permittivity_tensor": [[4.45, 0, 0], [0, 4.45, 0], [0, 0, 3.05]], "born_charges_e": [{"site": "Ca", "mean": 2.75, "tensor": [[2.49, 0, 0], [0, 2.49, 0], [0, 0, 3.28]]}, {"site": "Mn", "mean": 3.6, "tensor": [[4.37, 0, 0], [0, 4.37, 0], [0, 0, 2.05]]}, {"site": "Te", "mean": 4.9, "tensor": [[6.09, 0, 0], [0, 6.09, 0], [0, 0, 2.54]]}, {"site": "O", "mean": -1.88, "tensor": [[-2.21, -0.59, 0.07], [-0.84, -2.11, 0.53], [-0.09, 0.5, -1.31]]}], "infrared_active_frequencies_cm-1": [190, 193, 210, 248, 299, 334, 395, 486, 524, 571, 598, 640, 697], "permittivity_that_each_adds": [0.55, 1.21, 0.3, 0.19, 0.21, 1.13, 0.01, 1.94, 0.35, 0.05, 0.15, 0.24, 0.06], "other_optical_frequencies_cm-1": [349, 632, 701], "highest_polar_longitudinal_frequency_cm-1": 740}, "ground_state": {"method": "r²SCAN+U", "program": "dft", "energy_above_hull_meV_per_atom": 0, "magnetic_order": "antiferromagnetic"}, "notes_on_the_results": {"notes": ["Of the 6.38 that the ions add to the mean permittivity, 1.94 comes from the vibration at 486 cm⁻¹ (kinetic energy 78% O and 21% Mn), 1.21 from that at 193 cm⁻¹ (86% Ca) and 1.13 from that at 334 cm⁻¹ (78% O and 22% Te). The lowest vibration that adds 0.1 or more is at 190 cm⁻¹ (40% O, 24% Ca, 23% Mn and 13% Te), and adds 0.55. The polar vibrations' mean frequency, weighted by what each adds and taken over inverse squares, is 281 cm⁻¹.", "The lowest optical vibration's kinetic energy is 40% O, 24% Ca, 23% Mn and 13% Te, and the highest one's 100% O.", "For comparison, the crystal was relaxed again and calculated wholly in PBEsol, with a U of 3.9 eV on Mn. Its volume there is 0.1% smaller. Its gap on the k-mesh is then 2.45 eV. That gives a mean electronic permittivity of 4.61 and a static one of 11.2, with the lowest vibration at 181 cm⁻¹. That relaxation, and any run in PBEsol with phonons or Berry phases, count in this record's times, but not in its values."]}, "run_times": {"this_property": ["r²SCAN+U finite-difference Γ-point phonons with their ground state (36 atoms, 30 k-points, spin-polarised): 17 min on 16 vCPUs (AMD EPYC).", "r²SCAN+U single point with Berry-phase polarisation, 57 runs (36 atoms, 48 k-points, spin-polarised): 22 to 66 s each on 16 vCPUs (AMD EPYC), summing to 45 min.", "HSE06 single point (36 atoms, 9 k-points, spin-polarised): 49 s on 16 vCPUs (AMD EPYC).", "HSE06 DFPT permittivity and Born charges with their ground state (36 atoms, 9 k-points, further k-points of its own for the field's response, spin-polarised): 5.8 min on 32 vCPUs (AMD EPYC).", "PBEsol+U single point, 2 runs (36 atoms, spin-polarised): 20 s (30 k-points) and 34 s (96 k-points) on 16 vCPUs (AMD EPYC).", "PBEsol+U relaxation (36 atoms, 30 k-points, spin-polarised, 6 steps): 31 s on 16 vCPUs (AMD EPYC).", "PBEsol+U single point with band energies, 2 runs (36 atoms, 96 k-points, spin-polarised): 1.7 min (bands at 56 k-points) and 2.4 min (bands at 42 k-points) on 16 vCPUs (AMD EPYC).", "PBEsol+U DFPT Γ-point phonons, permittivity and Born charges with their ground state (36 atoms, 36 k-points, further k-points of its own for the field's response, spin-polarised): 4.6 min on 16 vCPUs (AMD EPYC).", "Together these used 23 vCPU-hours."]}}